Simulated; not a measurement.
{"material": "amorphous SiO₂/largely crystalline HfO₂ with an oxide layer of 50% Bi and 50% Sn, at 3.6×10¹⁴ cations/cm²", "family": "thinner and thicker dipole layers between amorphous silica and largely crystalline hafnia", "design": {"dopant": "Bi", "codopant": "Sn", "share": 50, "cations": 4}, "added_cations_1e14_per_cm2": {"Bi": 1.81, "Sn": 1.81}, "method": "Learned potentials made this structure. NEP89 quenched the two films, and PET-MAD relaxed them, and then, with every mass set to 25 u, melted the middle of the stack at 5000 K, held it at 3200 K for 4.5 ps, cooled it to 1400 K in 9 ps and then to 100 K, and relaxed it. r²SCAN at 500 eV (PAW, Γ point, dipole correction) then relaxed it for up to 12 steps, towards 0.12 eV/Å. Atoms tagged 0 stayed where the potentials put them, and those tagged 2 moved as one body. The undoped stacks' and crystalline oxides' values were calculated beforehand in the DFT code, with the same PAW files. A threshold shift is the vacuum step of a blank, which is the same stack with a layer of HfO₂, less this stack's. The blank's layer has as many cations as this one. What HSE06 adds to the blank is taken from a blank with eight. No cell was tested for whether bonds still join the silica to the hafnia.", "check_against_measurements": "At this dose the method failed its check. With La, Al and Y, mean shifts from the blank were 0.165 V off, where predicting no shift gives 0.166, though the three came out in the measured order. From the stack with no layer, which wasn't the check's zero, they were 0.05 V off. The measured values were interpolated or scaled from other doses, and the other elements and quantities are unchecked at this one. No measured shift was compared for Bi. No measured shift was compared for Sn.", "limits": "There is no silicon channel, gate metal or fixed charge, and the layer was put at the interface by hand. The potentials have no explicit long-range electrostatics. PET-MAD's energies favour large dipoles more than r²SCAN's do, so it probably exaggerates differences between layers. The slab's free faces can set its gap. The melt's height is fixed by an assumed volume for each oxide, which the added thickness mostly repeats.", "note": "This is one small glass. Its step scatters from glass to glass by 0.6 to 1.2 V, depending on the layer, so only the mean of many is a prediction. A state's shares are as the DFT code divides it among the atoms, and another division would give other shares.", "zero_of_the_shifts": "The blank only adds HfO₂ to HfO₂, which should shift nothing, yet its vacuum step lies 0.21 ± 0.05 V from that of the stack with no layer, for an unknown cause. So the zero of these shifts is unsure by about that much, and those from the blank were mostly more negative than the measured ones. This layer's mean shift is negative from the blank and positive from the stack with no layer, so the calculation doesn't show which way it moves a threshold.", "threshold_shift_of_all_cells_V": {"mean": -0.192, "standard_error": 0.061, "cells": 123, "mean_from_the_stack_with_no_layer": 0.01}, "r2SCAN": {"vacuum_step_hafnia_less_silica_eV": -1.465, "slab_gap_eV": 3.58, "highest_filled_state_shares": {"O": 0.96, "Si": 0.01, "Hf": 0.01, "Sn": 0.0, "Bi": 0.01}, "lowest_empty_state_shares": {"O": 0.52, "Si": 0.0, "Hf": 0.19, "Sn": 0.28, "Bi": 0.02}, "threshold_shift_V": 0.194, "largest_force_left_eV_per_angstrom": 0.112, "dopants": {"Bi": {"effective_coordination_number": 3.28, "oxygen_bond_angstrom": 2.146, "share_of_its_oxygens_on_Si": 0.29, "share_of_its_oxygens_on_Hf": 0.57}, "Sn": {"effective_coordination_number": 5.32, "oxygen_bond_angstrom": 2.044, "share_of_its_oxygens_on_Si": 0.27, "share_of_its_oxygens_on_Hf": 0.73}}, "Si_O_Si_bridges": 42, "oxygens_on_one_Si": 11, "O_O_bonds": 0}, "structure_from_the_learned_potentials": {"cell_angstrom": [10.5, 10.5, 28.0], "elements": "O O Si Si O O O O O Si O O O Si Si Si O O Si O Si O O Si O Si O Si O O O O O O O Si Si O Si O Si Si Si O O O Si Si O Si O O O O Si O O Si O O O O O O Si O O O O O Si O Hf O O O O Hf Hf Hf O O O O O Hf O Hf O Hf O O O O Hf Hf O O Hf O O O Hf Hf Hf O O O O Hf O O Hf O O Hf Hf O O O O O O O O Hf O Hf O O O O Hf O O O Hf Hf O Hf O O Hf O Sn O O O Bi O Sn O O Bi O", "tags": "01011100010100111110101100111011011000000010000101000001101110110101001122121222111121212111222212121112122211222112112212211112111212212221121211111111111", "positions_angstrom": [[4.548, 9.423, 6.281], [9.853, 3.425, 9.382], [1.286, 8.733, 8.89], [0.725, 2.597, 9.731], [0.0, 3.86, 14.287], [3.429, 0.527, 10.309], [8.358, 1.677, 8.451], [8.595, 7.397, 7.744], [8.01, 4.345, 7.556], [4.714, 6.337, 10.267], [7.079, 8.586, 5.791], [0.975, 1.516, 10.941], [4.397, 6.359, 8.668], [4.321, 5.8, 7.171], [5.777, 8.003, 12.392], [1.721, 0.21, 14.012], [9.078, 8.66, 10.056], [9.538, 2.659, 16.556], [7.577, 5.994, 11.145], [0.946, 1.65, 8.433], [9.379, 7.329, 9.168], [2.76, 8.645, 8.202], [5.905, 1.344, 9.688], [1.507, 3.322, 13.96], [8.089, 6.135, 5.565], [7.242, 4.876, 6.212], [5.989, 9.443, 13.027], [4.325, 1.751, 9.775], [1.274, 1.741, 13.82], [6.336, 0.711, 5.309], [5.545, 6.739, 13.344], [3.54, 5.499, 10.99], [6.229, 2.314, 7.348], [5.536, 3.906, 14.284], [2.192, 3.883, 12.588], [0.662, 1.818, 6.822], [0.393, 9.435, 6.215], [3.767, 2.085, 8.283], [6.037, 2.273, 5.751], [2.039, 2.406, 6.246], [8.977, 3.139, 8.02], [6.831, 1.205, 8.349], [2.015, 0.24, 11.041], [0.237, 0.528, 5.916], [6.647, 10.227, 7.728], [4.456, 2.57, 5.61], [3.451, 2.866, 6.866], [8.748, 8.701, 11.636], [1.895, 8.942, 5.774], [2.909, 4.03, 11.145], [9.952, 2.892, 6.737], [6.951, 3.549, 5.239], [3.434, 4.455, 7.148], [9.718, 8.455, 5.622], [8.378, 7.651, 6.157], [4.117, 2.958, 10.852], [1.804, 3.777, 9.981], [3.227, 8.516, 6.628], [8.423, 10.169, 12.1], [7.341, 7.654, 11.637], [2.358, 10.327, 12.56], [3.613, 6.975, 6.301], [6.182, 5.625, 10.42], [4.836, 7.782, 11.04], [6.135, 9.835, 6.231], [8.775, 6.099, 10.058], [0.512, 7.299, 9.067], [9.685, 7.9, 12.664], [0.296, 9.447, 7.828], [5.799, 5.492, 6.605], [9.244, 3.051, 14.965], [1.363, 9.463, 10.305], [1.468, 0.139, 21.231], [5.302, 8.893, 20.752], [6.964, 1.944, 17.423], [0.099, 0.143, 22.704], [3.683, 5.518, 17.108], [9.304, 1.888, 22.331], [1.467, 7.139, 21.23], [9.304, 8.887, 22.334], [2.535, 3.608, 15.164], [3.987, 0.254, 18.498], [1.1, 8.825, 17.106], [6.303, 0.676, 15.363], [5.348, 7.142, 22.71], [7.379, 7.084, 17.125], [8.159, 0.138, 22.759], [5.028, 5.376, 18.668], [2.579, 1.889, 20.947], [2.635, 3.708, 17.22], [3.958, 3.599, 18.846], [8.076, 4.153, 15.329], [0.1, 7.142, 22.704], [8.159, 3.639, 22.758], [4.052, 8.888, 22.335], [6.716, 7.139, 21.236], [8.742, 8.458, 17.681], [0.052, 5.395, 20.747], [2.472, 10.449, 17.183], [7.827, 1.889, 20.948], [0.481, 9.8, 14.376], [7.695, 6.882, 15.157], [5.26, 1.954, 18.58], [1.467, 3.639, 21.23], [5.003, 8.864, 18.646], [8.159, 7.138, 22.761], [5.348, 0.141, 22.708], [7.828, 5.39, 20.947], [8.822, 5.729, 17.694], [10.499, 1.946, 18.454], [7.83, 8.888, 20.948], [5.348, 3.641, 22.71], [4.051, 5.388, 22.336], [1.197, 5.479, 17.104], [1.286, 3.66, 19.004], [4.052, 1.888, 22.337], [7.536, 0.182, 13.837], [6.398, 7.127, 19.052], [0.053, 8.893, 20.747], [5.301, 5.394, 20.753], [9.246, 3.532, 18.906], [0.099, 3.64, 22.702], [2.907, 3.64, 22.758], [8.42, 9.638, 15.257], [2.822, 0.159, 15.214], [7.491, 10.444, 17.078], [6.476, 3.73, 19.126], [6.717, 0.138, 21.236], [4.275, 2.368, 16.769], [6.464, 0.03, 19.026], [6.342, 5.281, 17.083], [2.907, 0.139, 22.759], [10.454, 5.247, 18.678], [0.052, 1.894, 20.745], [2.581, 8.889, 20.944], [1.186, 0.139, 19.066], [9.304, 5.389, 22.332], [6.716, 3.639, 21.236], [5.301, 1.894, 20.752], [7.822, 3.807, 17.453], [0.902, 7.163, 19.098], [2.906, 7.139, 22.757], [10.34, 9.083, 18.644], [2.579, 5.389, 20.946], [6.804, 5.367, 14.168], [3.583, 8.654, 17.122], [8.61, 1.869, 14.083], [7.87, 5.159, 12.463], [9.894, 8.077, 14.759], [9.268, 0.353, 18.16], [2.433, 7.077, 17.595], [6.236, 8.835, 17.035], [1.575, 1.839, 17.182], [4.654, 2.095, 14.711], [3.833, 7.114, 19.107]]}, "structure_after_r2SCAN": {"cell_angstrom": [10.5, 10.5, 28.0], "elements": "O O Si Si O O O O O Si O O O Si Si Si O O Si O Si O O Si O Si O Si O O O O O O O Si Si O Si O Si Si Si O O O Si Si O Si O O O O Si O O Si O O O O O O Si O O O O O Si O Hf O O O O Hf Hf Hf O O O O O Hf O Hf O Hf O O O O Hf Hf O O Hf O O O Hf Hf Hf O O O O Hf O O Hf O O Hf Hf O O O O O O O O Hf O Hf O O O O Hf O O O Hf Hf O Hf O O Hf O Sn O O O Bi O Sn O O Bi O", "tags": "01011100010100111110101100111011011000000010000101000001101110110101001122121222111121212111222212121112122211222112112212211112111212212221121211111111111", "positions_angstrom": [[4.548, 9.423, 6.281], [9.845, 3.442, 9.377], [1.286, 8.733, 8.89], [0.728, 2.634, 9.701], [-0.122, 4.002, 14.147], [3.441, 0.553, 10.311], [8.358, 1.677, 8.451], [8.595, 7.397, 7.744], [8.01, 4.345, 7.556], [4.696, 6.395, 10.248], [7.079, 8.586, 5.791], [0.986, 1.57, 10.915], [4.397, 6.359, 8.668], [4.321, 5.8, 7.171], [5.71, 8.139, 12.274], [1.612, 0.346, 13.926], [9.063, 8.718, 9.988], [9.392, 2.796, 16.4], [7.554, 6.085, 11.127], [0.946, 1.65, 8.433], [9.382, 7.356, 9.159], [2.76, 8.645, 8.202], [5.908, 1.373, 9.689], [1.378, 3.443, 13.832], [8.089, 6.135, 5.565], [7.242, 4.876, 6.212], [5.901, 9.594, 12.872], [4.327, 1.78, 9.771], [1.135, 1.864, 13.712], [6.336, 0.711, 5.309], [5.448, 6.897, 13.247], [3.524, 5.562, 10.976], [6.229, 2.314, 7.348], [5.39, 4.057, 14.115], [2.091, 3.976, 12.472], [0.662, 1.818, 6.822], [0.393, 9.435, 6.215], [3.767, 2.085, 8.283], [6.037, 2.273, 5.751], [2.039, 2.406, 6.246], [8.977, 3.139, 8.02], [6.831, 1.205, 8.349], [2.007, 0.282, 11.003], [0.237, 0.528, 5.916], [6.647, 10.227, 7.728], [4.456, 2.57, 5.61], [3.451, 2.866, 6.866], [8.709, 8.794, 11.558], [1.895, 8.942, 5.774], [2.886, 4.09, 11.072], [9.952, 2.892, 6.737], [6.951, 3.549, 5.239], [3.434, 4.455, 7.148], [9.718, 8.455, 5.622], [8.378, 7.651, 6.157], [4.099, 3.008, 10.827], [1.821, 3.816, 9.876], [3.227, 8.516, 6.628], [8.371, 10.266, 11.994], [7.297, 7.754, 11.576], [2.313, 10.4, 12.534], [3.613, 6.975, 6.301], [6.16, 5.694, 10.42], [4.79, 7.886, 10.923], [6.135, 9.835, 6.231], [8.768, 6.151, 10.067], [0.512, 7.299, 9.067], [9.651, 8.009, 12.589], [0.296, 9.447, 7.828], [5.799, 5.492, 6.605], [9.111, 3.206, 14.814], [1.356, 9.493, 10.288], [1.271, 0.298, 21.064], [5.106, 9.052, 20.585], [6.811, 2.095, 17.289], [-0.097, 0.302, 22.537], [3.516, 5.679, 16.948], [9.108, 2.048, 22.164], [1.271, 7.298, 21.063], [9.108, 9.047, 22.167], [2.406, 3.755, 15.028], [3.826, 0.412, 18.35], [0.929, 8.983, 16.954], [6.187, 0.862, 15.192], [5.151, 7.301, 22.543], [7.215, 7.244, 16.977], [7.963, 0.298, 22.592], [4.856, 5.534, 18.499], [2.383, 2.048, 20.78], [2.477, 3.856, 17.073], [3.788, 3.756, 18.688], [7.938, 4.296, 15.201], [-0.096, 7.301, 22.537], [7.963, 3.799, 22.591], [3.856, 9.047, 22.168], [6.52, 7.298, 21.069], [8.572, 8.624, 17.528], [-0.144, 5.554, 20.58], [2.304, 10.612, 17.064], [7.631, 2.049, 20.78], [0.371, 9.948, 14.308], [7.585, 7.04, 15.027], [5.102, 2.111, 18.416], [1.271, 3.798, 21.063], [4.835, 9.016, 18.479], [7.962, 7.298, 22.594], [5.152, 0.3, 22.541], [7.632, 5.549, 20.78], [8.638, 5.889, 17.575], [10.327, 2.104, 18.281], [7.634, 9.048, 20.781], [5.152, 3.8, 22.543], [3.855, 5.548, 22.169], [1.028, 5.627, 16.942], [1.111, 3.819, 18.839], [3.856, 2.047, 22.17], [7.427, 0.343, 13.675], [6.216, 7.283, 18.883], [-0.143, 9.053, 20.58], [5.105, 5.553, 20.586], [9.083, 3.683, 18.741], [-0.097, 3.8, 22.535], [2.711, 3.799, 22.591], [8.295, 9.804, 15.101], [2.713, 0.338, 15.124], [7.335, 10.597, 16.915], [6.302, 3.901, 18.955], [6.52, 0.297, 21.069], [4.134, 2.525, 16.612], [6.291, 0.179, 18.861], [6.171, 5.439, 16.903], [2.711, 0.298, 22.592], [10.286, 5.399, 18.517], [-0.144, 2.053, 20.578], [2.384, 9.049, 20.777], [1.007, 0.295, 18.903], [9.107, 5.548, 22.165], [6.52, 3.799, 21.069], [5.105, 2.054, 20.585], [7.661, 3.962, 17.302], [0.732, 7.319, 18.934], [2.71, 7.298, 22.59], [10.168, 9.242, 18.488], [2.383, 5.549, 20.778], [6.666, 5.515, 14.084], [3.405, 8.812, 16.985], [8.491, 2.039, 13.907], [7.826, 5.27, 12.457], [9.784, 8.224, 14.681], [9.107, 0.504, 17.994], [2.26, 7.226, 17.431], [6.07, 8.993, 16.868], [1.416, 2.003, 17.036], [4.52, 2.241, 14.561], [3.649, 7.267, 18.949]]}, "run_times": ["melt and quench of 2 cells with the learned potential PET-MAD, 64 runs (155 atoms): 1,879 to 5,284 s each on 4 vCPUs (AMD EPYC, Intel Xeon).", "r²SCAN relaxation, 128 runs (155 atoms): 81 to 1,087 s each on 16 vCPUs (AMD EPYC, Intel Xeon).", "HSE06 single point, 4 runs (155 atoms): 502 to 830 s each on 16 vCPUs (AMD EPYC, Intel Xeon)."]}